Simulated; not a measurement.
{"formula": "RbGaSnF6", "space_group": "P3", "property": "Mössbauer parameters", "of": {"nucleus": "119Sn"}, "method": {"name": "r²SCAN", "program": "dft", "known_error": "In our tests its isomer shifts missed 27 measured ones by 0.12 mm/s on average, and its splittings were typically a quarter off, and too large for tin(II)."}, "notes": ["The parameters are for atoms at rest. Velocities are for the γ ray of 23.87 keV. The splitting has the sign of eQVzz, for the excited level's tabulated quadrupole moment Q of −132 mb (Stone, IAEA, INDC(NDS)-0833, 2021).", "The isomer shift is against CaSnO₃ or SnO₂, from the density at the nucleus by a straight line that is fitted to the measured shifts of 27 sites. How well it ranks similar crystals hasn't been tested.", "Spin–orbit coupling is left out, which can move the gradients at and beside Sn. In our tests it moved some heavy elements' by next to nothing, and Bi's in Bi₂Se₃ by over half.", "The remaining notes are on the crystal's structure and ground state.", "The gap of a halide in r²SCAN is typically 25 to 35% too narrow, by our tests."], "structure": {"cell": {"a": 5.667, "c": 5.285}, "sites": [["Rb", "1a", 0, 0, 0], ["Ga", "1b", "1/3", "2/3", 0.4012], ["Sn", "1c", "2/3", "1/3", 0.483], ["F", "3d", 0.0031, 0.4784, 0.1981], ["F", "3d", 0.1351, 0.7878, 0.5843]], "relaxed_in": "r²SCAN", "starting_structure": "a calculated one from the Alexandria database"}, "values": {"sites": {"Sn": {"isomer_shift_mm_per_s": 4.03, "quadrupole_splitting_mm_per_s": 1.07, "Vzz_1e21_V_per_m2": -12.9, "asymmetry": 0, "Vzz_axis": "along c"}}}, "ground_state": {"method": "r²SCAN", "program": "dft", "energy_above_hull_meV_per_atom": 33, "magnetic_order": "none"}, "notes_on_the_results": {"notes": ["By Löwdin's projections, Sn's valence shell holds 1.78 s and 0.97 p electrons, of which the p orbital along the axis of Vzz holds 0.40 electrons, and the two across it 0.28 each on average. These counts move charge from anions to cations, so they compare only between sites with like neighbours, and to about 0.03 electron. In our tests an imbalance of under 0.2 electron followed the gradient poorly. In a few test crystals an s electron was worth about +3.6 mm/s of shift, and a p electron −0.4."]}, "run_times": {"this_property": ["r²SCAN single point with electric field gradients (9 atoms, 324 k-points): 26 s on 4 vCPUs (Intel Xeon).", "r²SCAN single point (9 atoms, 324 k-points): 25 s on 4 vCPUs (Intel Xeon).", "Together these used 3.4 vCPU-minutes."]}}